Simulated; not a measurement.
{"formula": "Rb2UTe3O12", "space_group": "R-3m", "property": "relaxed structure and formation energy", "method": {"name": "r²SCAN", "program": "dft", "known_error": "On compounds of Pa to Cm in our tests, with or without rVV10, it missed over 50 measured formation enthalpies by 0.07 to 0.08 eV per atom and 147 volumes by 2.2% on average. Its competing phases and elements may have used any of our builds. Put on one zero, their energies agreed within 0.13 meV per atom in nine of ten, but about one magnetic run in fifty ended in another state."}, "notes": ["A learned potential took the relaxation's first steps, and DFT finished it. No distortion of lower symmetry was looked for, except any that an order of spins or orbitals brings, so the crystal may be unstable against one.", "The values with spin–orbit coupling rest on a further run, with no atom moved and the spins started along c. All the others leave it out. With Pa to Cm we haven't tested the coupling's effect on the formation energy against measurement, and it can differ much between functionals and between programs.", "The hull is built from a list of measured and predicted phases of these elements, in the same method. Most of those were relaxed by a learned potential and then loosely by DFT, which in a few left the potential's cell as it was.", "In our tests the cohesive energies of Th to Cm missed by up to 1 eV per atom.", "The states at the Fermi level are averaged over about 0.1 eV.", "A label such as O1 counts that element's sites, in the structure's order.", "The formation energy is relative to bcc Rb, α-U, trigonal Te and O₂ molecules.", "A partly filled 5f shell has several states in r²SCAN, and a calculation can end in one that is up to 0.1 eV per atom above the lowest, with another gap and another ranking of the magnetic orders.", "The moments on uranium are the spins alone, without the orbital moment, which opposes the spin and is usually as large or larger. The real moments on uranium, and their order, may be quite different, or they may vanish.", "Uranium has no stable isotope, so this crystal is radioactive.", "r²SCAN can give a metal moments that are too large, or that the real one lacks, and can choose the wrong order."], "caution": "Some of these results are doubtful; see the notes after them.", "values": {"formation_energy_eV_per_atom": -1.762, "energy_above_hull_meV_per_atom": 17, "cohesive_energy_eV_per_atom": 4.42, "band_gap_eV": 0.0, "states_at_fermi_level_per_eV_per_atom": 0.09, "unenhanced_sommerfeld_coefficient_mJ_per_K2_per_mol_of_atoms": 0.21, "density_g_per_cm3": 5.55, "volume_Å3_per_atom": 16.35, "magnetic_order": "antiferromagnetic", "kind_of_order_is_decided_in_this_method": false, "net_moment_μB_per_formula_unit": 0.0, "formation_energy_with_spin_orbit_eV_per_atom": -1.758, "band_gap_with_spin_orbit_eV": 0.0, "states_at_fermi_level_with_spin_orbit_per_eV_per_atom": 0.09, "dimensions_of_bonding": 3, "is_polar": false, "nearest_neighbours_Å": {"Te–O": 1.93, "U–O": 2.15, "Rb–O": 3.18}, "neighbours": {"Rb": "15 O at 3.18 to 3.70 Å [3 more O at 4.14 Å]", "U": "6 O at 2.15 Å [UO₆ octahedron]", "Te": "6 O (2 at 1.93 and 4 at 1.96 Å) [TeO₆ octahedron, angles 86 to 94°]", "O1": "2 Te at 1.96 Å (139° apart) and 2 Rb at 3.18 and 3.60 Å", "O2": "1 Te at 1.93 Å, 1 U at 2.15 Å and 3 Rb (1 at 3.35 and 2 at 3.70 Å)"}, "lowest_mixture_of_other_formulas": [{"formula": "RbTe2O6", "space_group": "C2/m", "share_of_atoms": 0.667, "formation_energy_eV_per_atom": -1.272, "structure_is_by_analogy": true}, {"formula": "Rb2U3O8(TeO3)2", "space_group": "P-1", "share_of_atoms": 0.194, "formation_energy_eV_per_atom": -2.563, "structure_is_from": "the Materials Project"}, {"formula": "Rb2U2O7", "space_group": "Imma", "share_of_atoms": 0.102, "formation_energy_eV_per_atom": -3.064, "structure_is_by_analogy": true}, {"formula": "UO3", "space_group": "I4/mmm", "share_of_atoms": 0.037, "formation_energy_eV_per_atom": -3.24, "structure_is_from": "our own calculations"}], "energy_above_that_mixture_meV_per_atom": 17}, "structure": {"cell": {"a": 7.341, "c": 18.917}, "sites": [["Rb", "6c", 0, 0, 0.3844], ["U", "3a", 0, 0, 0], ["Te", "9d", 0.5, 0, 0.5], ["O", "18h", 0.1305, 0.8695, 0.1841], ["O", "18h", 0.1367, 0.8633, 0.9336]], "relaxed_in": "r²SCAN", "before_relaxation": {"source": "a calculated one from the Alexandria database", "space_group": "R-3m", "cell": {"a": 7.501, "c": 19.133}, "sites": [["Rb", "6c", 0, 0, 0.3865], ["U", "3a", 0, 0, 0], ["Te", "9d", 0.5, 0, 0.5], ["O", "18h", 0.1302, 0.8698, 0.1863], ["O", "18h", 0.1307, 0.8693, 0.9363]]}}, "notes_on_the_results": {"notes": ["Through its 6 O, U shares corners with 6 Te. Through its 6 O, Te shares corners with 2 U and 4 Te (Te–O–Te 139°). That count leaves out Rb.", "The Rb₂U₂O₇ in the mixture lies 12 meV per atom below a measured form, which is in space group P2_1/c (COD 1529012).", "Another structure of this formula, one built by analogy with a form of Rb₂TiTe₃O₁₂, in space group C2/m, lies 7 meV per atom above the crystal.", "The magnetic order is undecided, since the lowest states are too close to rank with confidence.", "Its Fermi level lies about 0.8 eV above a gap of about 1.8 eV, with 4 electrons between them for every 36 atoms. r²SCAN puts the filled 5f levels of uranium too high and the empty ones too low, which can close a gap. Such salts are usually insulators, so the real crystal may well have a gap."]}, "run_times": {"relaxation_and_ground_state": ["The learned potential PET-OMat, first guess at the structure, which DFT may not use (18 atoms): 9 s on 4 vCPUs (Intel Xeon).", "r²SCAN single point, 3 runs (18 atoms): from 12 s (98 k-points, light settings) to 21 s (98 k-points, spin-polarised, light settings) on 4 vCPUs (Intel Xeon), summing to 50 s.", "r²SCAN single point, 8 runs: from 9 s (18 atoms, 7×7×7 k-mesh, spin-polarised) to 94 s (36 atoms, 200 k-points, spin-polarised) on 16 vCPUs, summing to 3.1 min.", "r²SCAN relaxation, 3 runs (18 atoms): from 36 s (5×5×5 k-mesh, 6 steps) to 88 s (5×5×5 k-mesh, spin-polarised, 7 steps) on 16 vCPUs (Intel Xeon), summing to 3.4 min.", "r²SCAN single point with band energies (36 atoms, 200 k-points, bands at 149 k-points, spin-polarised): 3.6 min on 16 vCPUs (Intel Xeon).", "r²SCAN single point with density of states (36 atoms, 32 k-points, 256-point k-mesh for the density of states, spin-polarised): 41 s on 16 vCPUs (AMD EPYC).", "r²SCAN+SOC single point with density of states (36 atoms, 32 k-points, 256-point k-mesh for the density of states): 99 s on 16 vCPUs (AMD EPYC).", "Together these used 3.4 vCPU-hours."]}}